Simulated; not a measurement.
{"title": "A matched pair for the selective deposition of Ru: Ru(tmm)(CO)₃, with butanal as the inhibitor, on Ru(0001) and on HfO₂", "precursor": "Ru(tmm)(CO)₃ [tricarbonyl(trimethylenemethane)ruthenium]", "inhibitor": "butanal", "co-reactant": "H₂ [hydrogen]", "series": ["Selective deposition: each precursor, after butanal, on two surfaces. The first is bare Ru(0001), and the second is amorphous HfO₂ with 6.7 OH per nm²", "Selective deposition: Ru(tmm)(CO)₃ [tricarbonyl(trimethylenemethane)ruthenium], after each inhibitor, on two surfaces. The first is bare Ru(0001), and the second is amorphous HfO₂ with 6.7 OH per nm²", "Selective deposition: Ru(tmm)(CO)₃ [tricarbonyl(trimethylenemethane)ruthenium], after butanal, on two surfaces. The first is bare Ru(0001), and the second is each member in turn"], "method": "Plane-wave PAW DFT, on periodic slabs. Learned potentials quenched any glass and proposed the poses and paths, and r²SCAN+rVV10 refined the lowest, so it gives the structures, bond lengths and charges. The other functionals' energies are single points on those structures, with hybrids only where the slab has a gap. A lower pose or path may exist, and only a few sorts of first reaction were searched. On a layer those were up to three sorts at what is left of the surface, and one attack on the inhibitor.", "known_errors": "Such calculations failed our test of whether they predict a measured selectivity. A kinetic rule, which we fixed beforehand, turned their energies into a call of growth on one surface, on the other, or with no selectivity. It was right for 22 of 50 published cases (44%), where always saying “no selectivity” is right for 25. Of the 25 selective cases it got 6 and had 3 backwards, and it called 9 of the other 25 selective. Where all the functionals agreed it was right for 19 of 38. On 24 further cases it got 11, as does that same guess. This tests the slabs, the energies and that rule together, and says nothing of any one energy's accuracy. The simpler comparisons of rates that are given here weren't tested themselves, and neither they nor the methods' agreement should be read as a forecast of whether or where a film grows. Each surface is one small, ideal patch, which is taken to stay as it is. A rate is that of the most reactive site that was found, however scarce, so a face with few such sites can seem as reactive as one with many. Steps, grain boundaries, dirt, later reactions, the precursor's decomposition in the gas and the growth of nuclei are left out, so a ratio of first steps' rates isn't a film's selectivity. This method's transition states missed our check against measurements: r²SCAN+rVV10 put 18 of 19, mostly of small molecules on silicon and metals, lower against the gas than experiments do, and was off by 0.38 eV on average (76% of their mean size, or 3.7 decades in a rate at 250 °C), and rev-vdW-DF2 by 0.30 eV (59%). A second check judged r²SCAN+rVV10's mean errors by pass marks that we fixed beforehand. Its measurements are mostly of small molecules, and its desorptions mostly of weakly bound ones, near 200 K. The 55 free-energy barriers to desorption from metals were 22% off, mostly too high, which passes, but is no better than guessing one value for all (rev-vdW-DF2 was 30% off, mostly too low, and misses). Without Au and Ag r²SCAN+rVV10's error is 32%, which would miss. The 31 on bare oxides and graphite were 18% off, which passes (rev-vdW-DF2 was 29% off, and misses). The 20 prefactors of desorption were 1.5 decades off, mostly too high, which only just passes, but is no better than guessing one value for all. The 16 free-energy barriers to a first reaction on metals were 26% off, mostly too low, which misses (rev-vdW-DF2 was 26% off, mostly too low, and misses). The 14 free-energy barriers to a layer's decomposition on metals were 51% off, mostly too high, which misses, and is no better than guessing one value for all (rev-vdW-DF2 was 50% off, and misses). The worst was four times too high, in a perfect layer that left its fragments no free site, and 3 more layers gave no value. The 10 chances that a precursor reacts at a collision were 4.2 decades off, too high in 8, which misses, and is no better than guessing one value for all (rev-vdW-DF2 was 4.0 decades off, too high in 8, and misses). About half of those references are our estimates from the dose that saturates a face, whereas the calculation is for its best site. The 12 chances that H₂ or CH₄ reacts at a collision with a metal were 1.6 decades off, too high in 12, which passes (rev-vdW-DF2 was 1.0 decades off, too high in 10, and passes). The 43 full layers' densities were 27% off, which misses. On metals the outcome was right for 42 of 43 molecules that react on heating, and 18 of 27 that leave whole, which misses. Another 5 of its slowest cases hadn't ended. No rate was checked for a precursor of Mo, Ru or Hf, on a native oxide, or for any precursor on a layer.", "definitions": "Energies are electronic ones, in eV, with no zero-point term. A binding energy, a top and a reaction energy count from the surface and the molecule apart, and are negative where they lie lower. A reaction's top is its highest saddle, or what stands in for one, and its products may lie higher still. Its barrier is that top above the whole molecule's bound state, as it's given. No barrier was searched between that state and the gas or a path's start, so the desorption barrier is taken as the binding's size. A reaction's values are those of the site where its path was followed, and its product may lie lower at another. A table of the fastest reaction's rates takes each method's own fastest at each temperature. But on a layer each reaction's way in from the gas was followed too, and gives the top where it's the harder step. A layer's loss counts from the intact layer, with any co-reactant apart. It's that of one of the better-held molecules, so a weaker one may go sooner, and the last ones later. A method that has no value for it is given r²SCAN+rVV10's in the fates. Those and the uptakes are a freshly dosed layer's, before any co-reactant. A star marks what is bound to the surface, and ·H a molecule or ligand that has taken up a hydrogen.", "rates": {"about": "Rates are by transition-state theory, from each named method's energies on r²SCAN+rVV10's structures, with a value for each temperature. The spread is the range of the methods' logarithms. rev-vdW-DF2 and optB88-vdW are close kin, so their agreement shows little. Gases are ideal, with their translation, rigid rotation, symmetry number and spin. Calculated vibrations are r²SCAN+rVV10's harmonic ones, of the whole molecule and of the surface's light atoms that it engages. A small imaginary one counts as real, and any under 50 cm⁻¹ is raised to that. Estimated vibrations come from a rule of ours, which turns a gas's rigid motions into soft vibrations and is fitted to calculated ones, so their prefactors are only typical ones. On 919 calculated states, most of them outside that fit, it misses the free energy's thermal part by 12% on average (about 13-fold in a rate at 280 °C), and by far more with bulky ligands, so it's shifted to match a like calculated state where there is one. For a bulky precursor that is bonded or reacting on an insulator's layer, that shift instead comes from fits of ours to how tightly its structure is held, made on about 4,000 calculated states. With each face left out in turn, they miss those states' thermal part by 5% on average (about threefold in a rate at 250 °C). They're less sure in the most crowded states, and at a top that is no saddle. On a conductor's layer the same fits are used, and are less sure, since they were made on insulators. They're corrected there by half of their mean miss on the clean face, for that precursor or else for others. Every site is taken to cover 0.2 nm², to match the calculated one, to ignore its neighbours and to trap each molecule that strikes it while it's empty. Desorption follows from that by detailed balance. “At once” marks a constant over kT/h, about 10¹³ s⁻¹, where this theory fails and no spread is given. A reaction's rate is how fast an unreacted site is converted for good, if that were its only reaction. A product can fall back until its by-product leaves, or until a further step uses it up, which is assumed to take a second. Only the time that a site spends unreacted is counted, so a rate can exceed that step's. A layer's group that leaves as a molecule counts as lost only once it's in the gas. An H atom that splits off an arriving molecule on a metal is assumed not to return. The rate includes the wait for a molecule, so it can't exceed the collisions, and methods that all reach that limit may still differ on the barrier. Tunnelling, other conformers and a weakly bound molecule's free gliding are left out, so the spread isn't the whole error. These are single steps on an ideal face, and not rates of growth.", "celsius": [150, 250, 350], "pressures_Pa": {"precursor": 10, "inhibitor": 100, "co-reactant": 100}}, "surfaces": {"Ru(0001)": {"is": "bare Ru(0001)", "work_function_eV": {"r²SCAN+rVV10": 5.15}}, "HfO₂": {"is": "amorphous HfO₂ with 6.7 OH per nm²", "note": "This is one patch of 1.2 nm² of one glass, whose sites differ from each other and from other patches'.", "slab's_band_edges_from_the_vacuum_eV": {"r²SCAN+rVV10": {"highest_filled": -5.69, "lowest_empty": -1.4}, "HSE06-D3(BJ)": {"highest_filled": -6.39, "lowest_empty": -1.07}}}}, "precursor_on_the_clean_surfaces": {"Ru(0001)": {"cell": "1.01 nm², 64 atoms before the gas, 3×3 k-points and 540 eV", "doubts": ["Some of these results are doubtful; see the notes after them."], "whole_molecule": {"held_by": "10 bonds between its C and the face's Ru, 3 bonds between its Ru and the face's Ru and 1 bond between its O and the face's Ru", "shortest_distances_Å": {"its C to the face's Ru": 2.0, "its Ru to the face's Ru": 2.66, "its O to the face's Ru": 2.19}, "its_most_stretched_bond": "Ru–C, by 61%", "bader_charge_of_the_bound_molecule_e": -1.39, "binding_energy_eV": {"r²SCAN+rVV10": -4.17, "rev-vdW-DF2": -3.54, "optB88-vdW": -3.2, "spread": "0.97 eV (23%)"}, "vibrations": "calculated", "desorption": {"log10_prefactor_per_second_at_250_C": 18.9, "log10_rate_constant_per_second": {"r²SCAN+rVV10": [-32.3, -22.5, -15.8], "rev-vdW-DF2": [-24.7, -16.3, -10.7], "optB88-vdW": [-20.7, -13.1, -8.0], "spread": [11.6, 9.4, 7.8]}}}, "fastest_reaction_by_r²SCAN+rVV10_at_250_C": {"equation": "Ru(tmm)(CO)₃ → C₇H₅O₃Ru* + H*, by C–H scission", "doubts": ["Its top is the highest structure on the lowest way through all that DFT's search calculated, and may be no true saddle.", "Some of these results are doubtful; see the notes after them."], "sort": "scission of one of its C–H bonds", "lengths_at_its_top_Å": {"C–H, parting": 1.57}, "bader_charge_of_the_gas's_atoms_at_its_end_e": -1.74, "vibrations": "calculated", "log10_prefactor_per_second_at_250_C": 13.1, "notes_on_the_results": {"doubts": ["An approximate top stands in for its transition state, so its rate is rough."]}}, "other_reactions": [{"equation": "Ru(tmm)(CO)₃ → Ru(tmm)(CO)₂* + CO*", "doubts": ["Some of these results are doubtful; see the notes after them."], "notes_on_the_results": {"doubts": ["At 250 °C its product mostly falls back.", "Its top has no imaginary vibration among the atoms that were moved, so it's very flat, or needs more of the face to move.", "Its reaction energy is that of a lower form of the product, to which no way was calculated."]}}], "notes_on_the_results": {"doubts": ["The bound molecule has a bond far longer than in the gas (Ru–C, by 61%), so it's only loosely called whole. Its binding, and the barriers that count from it, are those of a molecule that has already opened or partly come apart."]}}}, "inhibitor_on_the_clean_surfaces": {"Ru(0001)": {"cell": "1.01 nm², 64 atoms before the gas, 3×3 k-points and 540 eV", "whole_molecule": {"held_by": "2 bonds between its C and the face's Ru, 2 bonds between its O and the face's Ru and 1 bond between its H and the face's Ru", "shortest_distances_Å": {"its C to the face's Ru": 2.16, "its O to the face's Ru": 2.12, "its H to the face's Ru": 1.82}, "its_most_stretched_bond": "C–O, by 12%", "bader_charge_of_the_bound_molecule_e": -0.56, "binding_energy_eV": {"r²SCAN+rVV10": -1.67, "rev-vdW-DF2": -1.35, "optB88-vdW": -1.28, "spread": "0.39 eV (23%)"}, "vibrations": "calculated", "desorption": {"log10_prefactor_per_second_at_250_C": 18.3, "log10_rate_constant_per_second": {"r²SCAN+rVV10": [-1.5, 4.8], "rev-vdW-DF2": [2.2, 5.3, 7.4], "optB88-vdW": [3.1, 6.0, 8.0]}}}, "fastest_reaction_by_r²SCAN+rVV10_at_250_C": {"equation": "butanal → C₄H₇O* + H*, by C–H scission", "doubts": ["Some of these results are doubtful; see the notes after them."], "sort": "scission of one of its C–H bonds", "lengths_at_its_top_Å": {"C–H, parting": 1.49}, "bader_charge_of_the_gas's_atoms_at_its_end_e": -0.89, "reaction_energy_eV": {"r²SCAN+rVV10": -2.26, "rev-vdW-DF2": -1.88, "optB88-vdW": -1.74, "spread": "0.52 eV (23%)"}, "vibrations": "calculated", "log10_prefactor_per_second_at_250_C": 13.0, "notes_on_the_results": {"doubts": ["Its reaction energy is that of a lower form of the product, to which no way was calculated."]}}}, "HfO₂": {"whole_molecule": {"held_by": "1 bond between its O and the face's Hf", "shortest_distances_Å": {"its O to the face's Hf": 2.38}, "bader_charge_of_the_bound_molecule_e": 0.0, "binding_energy_eV": {"r²SCAN+rVV10": -1.22, "rev-vdW-DF2": -1.01, "optB88-vdW": -1.24, "HSE06-D3(BJ)": -1.23, "ωB97M-V": -1.28, "spread": "0.27 eV (22%)"}, "vibrations": "calculated", "desorption": {"log10_prefactor_per_second_at_250_C": 17.8, "log10_rate_constant_per_second": {"r²SCAN+rVV10": [4.5, 7.1, 8.8], "rev-vdW-DF2": [7.0, 9.1, 10.5], "optB88-vdW": [4.4, 7.0, 8.7], "HSE06-D3(BJ)": [4.5, 7.0, 8.7], "ωB97M-V": [3.9, 6.5, 8.3], "spread": [3.1, 2.6, 2.2]}}}, "fastest_reaction_by_r²SCAN+rVV10_at_250_C": {"equation": "butanal → C₄H₇O* + H*, as an enolate", "doubts": ["Some of these results are doubtful; see the notes after them."], "sort": "loss of a proton from the carbon next to its C=O", "lengths_at_its_top_Å": {"C–H, parting": 1.37, "H–O, forming": 1.28, "O–Hf, forming": 2.19}, "bader_charge_of_the_gas's_atoms_at_its_end_e": -0.1, "reaction_energy_eV": {"r²SCAN+rVV10": -0.99, "rev-vdW-DF2": -0.76, "optB88-vdW": -0.91, "HSE06-D3(BJ)": -1.02, "ωB97M-V": -0.86, "spread": "0.26 eV (26%)"}, "vibrations": "calculated", "log10_prefactor_per_second_at_250_C": 12.6, "notes_on_the_results": {"doubts": ["By r²SCAN+rVV10 at 250 °C its product mostly falls back, so its rate rests on the assumed further step, and would be higher if that is quicker.", "Its reaction energy is that of a lower form of the product, to which no way was calculated."]}}, "other_reactions": [{"equation": "butanal → butanal*, bound by its C and its O", "r²SCAN+rVV10": {"reaction_energy_eV": -0.92}, "notes_on_the_results": {"doubts": ["At 250 °C its product mostly falls back."]}}, {"equation": "O–H* + butanal → O–(butanal·H)*", "r²SCAN+rVV10": {"reaction_energy_eV": -0.75}, "notes_on_the_results": {"doubts": ["At 250 °C its product mostly falls back.", "A neighbouring proton served, and at the path's end its group hasn't got the reacting group's own in return."]}}]}}, "inhibitor_layers": {"Ru(0001)": {"form": "a layer of C₄H₇O from butanal, held by C–Ru and O–Ru bonds (butanal → C₄H₇O* + ½ H₂)", "molecules_in_the_cell": 6, "molecules_per_nm2": 3.8, "height_Å": 4.8, "bonds_to_the_face": {"C–Ru": {"for_each_molecule": 3.0, "mean_Å": 2.32}, "O–Ru": {"for_each_molecule": 1.5, "mean_Å": 2.18}}, "share_of_the_face_hidden_from_above": 0.96, "widest_opening_from_above_Å": 0.7, "widest_opening_with_one_missing_Å": 2.8, "energy_of_adding_the_first_eV": {"r²SCAN+rVV10": -1.62, "rev-vdW-DF2": -1.35, "optB88-vdW": -1.27, "spread": "0.35 eV (22%)"}}, "HfO₂": {"no_layer": "No layer was built, since by r²SCAN+rVV10 the whole molecule leaves within a second even at 100 °C, and no reaction that was found would leave a lasting product within an hour at 1 kPa and up to 400 °C."}}, "precursor_on_a_full_layer": {"Ru(0001)": {"whole_molecule": {"held_by": "no bond or hydrogen bond, going by distances", "shortest_distances_Å": {"its C to an inhibitor's H": 2.59}, "bader_charge_of_the_bound_molecule_e": 0.0, "binding_energy_eV": {"r²SCAN+rVV10": -0.61, "rev-vdW-DF2": -0.52, "optB88-vdW": -0.73, "spread": "0.21 eV (34%)"}, "vibrations": "estimated", "desorption": {"log10_prefactor_per_second_at_250_C": 17.6, "log10_rate_constant_per_second": {"r²SCAN+rVV10": [11.6, 12.8, "at once"], "rev-vdW-DF2": [12.7, "at once", "at once"], "optB88-vdW": [10.2, 11.6, 12.5], "spread": [2.5, null, null]}}}, "fastest_reaction_by_r²SCAN+rVV10_at_250_C": {"equation": "Ru(tmm)(CO)₃ → C₇H₅O₃Ru* + H*, by C–H scission", "doubts": ["Some of these results are doubtful; see the notes after them."], "sort": "scission of one of its C–H bonds", "lengths_at_its_top_Å": {"C–H, parting": 1.5}, "reaction_energy_eV": {"r²SCAN+rVV10": -0.15, "rev-vdW-DF2": 0.04, "optB88-vdW": -0.23, "spread": "0.27 eV (180%)"}, "vibrations": "estimated", "log10_prefactor_per_second_at_250_C": 11.3, "notes_on_the_results": {"doubts": ["By r²SCAN+rVV10 at 250 °C its H could return within a second, so its rate holds only if that H is carried off.", "The search moved inhibitors by up to 3.9 Å across the face, and the energies include that. No barrier to those moves was calculated, so the layer may block more than this shows."]}}}}, "precursor_on_a_layer_with_one_molecule_missing": {"Ru(0001)": {"whole_molecule": {"held_by": "no bond or hydrogen bond, going by distances", "shortest_distances_Å": {"its O to the face's Ru": 2.44}, "height_of_its_Ru_above_the_undisturbed_layer's_highest_heavy_atom_Å": 0.9, "bader_charge_of_the_bound_molecule_e": -0.04, "binding_energy_eV": {"r²SCAN+rVV10": -0.65, "rev-vdW-DF2": -0.35, "optB88-vdW": -0.63, "spread": "0.30 eV (46%)"}, "vibrations": "estimated", "desorption": {"log10_prefactor_per_second_at_250_C": 17.6, "log10_rate_constant_per_second": {"r²SCAN+rVV10": [11.2, 12.4, "at once"], "rev-vdW-DF2": ["at once", "at once", "at once"], "optB88-vdW": [11.4, 12.6, "at once"]}}}, "other_reactions": [{"equation": "Ru(tmm)(CO)₃ → C₇H₅O₃Ru* + H*, by C–H scission", "doubts": ["Some of these results are doubtful; see the notes after them."], "r²SCAN+rVV10": {"reaction_energy_eV": -1.01}, "notes_on_the_results": {"doubts": ["Its saddle wasn't followed down to the reactants and the products.", "The search moved inhibitors by up to 2.4 Å across the face, and the energies include that. No barrier to those moves was calculated, so the layer may block more than this shows."]}}]}}, "comparison": {"about": "These are calculated steps on ideal slabs, and no forecast of whether or where a film grows, even where the methods agree. A rule that we built on such steps called 22 of 50 published cases of selective deposition rightly (44%), where always saying “no selectivity” gets 25. What follows comes from the same states as the rates above. The precursor's uptake is how often an empty site gains it for at least a second. Where the bound molecule stays that long, every collision is assumed to count, less any that a calculated saddle before that state turns back. Otherwise it's the collisions times the chance of its likeliest reaction that leaves its central atom there. It has a range where a product can fall back or carry that atom off, or where the whole molecule, if it ignored its neighbours, would fill most sites but leaves within a second, as the further step that uses that state up takes a second or no time. Where r²SCAN+rVV10 has a by-product leave within that second, its calculated exit is the further step, and gives no range. By our own criterion the inhibitor stays where a lone molecule takes the layer's form within 100 s at 100 Pa, and then can't return to the gas within a second. A form that loses an H to a metal, or an acidic one to a bare metallic nitride's N or a metal's adsorbed O (whose hop to the metal is assumed), stays instead unless it's over 0.2 eV uphill in free energy, with that H adsorbed or gone as H₂ at 0.1 Pa, and always where we lack the H's energy. The layer is then taken to be complete, unless heat removes one of its molecules, or takes one over the top of a scission on a metal (other than a β hydrogen's), within a second, which may only thin it, and the precursor then has no rate. Nor has it where a form that wouldn't last crosses such a top, or loses one of two fragments other than H, sooner than it returns to the gas. Otherwise, where no form stays the surface is taken to be clean, though a few molecules may still break there, and where only another form does, whose layer wasn't calculated, the precursor has no rate. A layer is full by our own cut-off on what a further molecule gains, and a missing molecule's site is as it was before the inhibitor came. Further bonds, cross-links and reactions of a molecule's leftover ligands are left out, and only a few sorts of loss were searched. A form that has given off a by-product is assumed not to return, though on a hydroxylated oxide it might, by taking a neighbouring OH's proton.", "the_inhibitor's_fate": {"Ru(0001)": {"note": "These leave out its decomposition, which has no calculated rate.", "r²SCAN+rVV10": ["stays unless it decomposes", "stays unless it decomposes", "stays unless it decomposes"], "rev-vdW-DF2": ["stays unless it decomposes", "stays unless it decomposes", "stays unless it decomposes"], "optB88-vdW": ["stays unless it decomposes", "stays unless it decomposes", "stays unless it decomposes"]}, "HfO₂": {"r²SCAN+rVV10": ["doesn't stay", "doesn't stay", "doesn't stay"], "rev-vdW-DF2": ["doesn't stay", "doesn't stay", "doesn't stay"], "optB88-vdW": ["doesn't stay", "doesn't stay", "doesn't stay"], "HSE06-D3(BJ)": ["doesn't stay", "doesn't stay", "doesn't stay"], "ωB97M-V": ["doesn't stay", "doesn't stay", "doesn't stay"]}}, "log10_of_the_precursor's_uptake_on_Ru(0001)_over_that_on_HfO₂": {"without the inhibitor": {"r²SCAN+rVV10": ["10.0 to 11.7", "9.2 to 12.1", "8.6 to 10.8"], "rev-vdW-DF2": ["12.8 to 15.3", "11.4 to 13.8", "10.5 to 12.3"], "optB88-vdW": ["9.5 to 11.4", "8.8 to 10.8", "8.3 to 9.8"], "spread": [3.9, 3.0, 2.5]}}, "at_250_C": {"the inhibitor": "By r²SCAN+rVV10, on Ru(0001) the inhibitor stays unless it decomposes, and on HfO₂ it doesn't stay. On Ru(0001) no rate is given for the layer's loss by heat or H₂. On HfO₂ the inhibitor might stay by a reaction that was only partly calculated. The film's own surface is like Ru(0001), so in this model further doses of the inhibitor would fare on the film as they do there.", "without the inhibitor": "By r²SCAN+rVV10, on Ru(0001) the precursor binds by 4.2 eV and stays, and is assumed to be taken up at every collision, which is an upper limit, as any barrier on its way in is left out. On Ru(0001) its bound state already has a bond far longer than in the gas, and so is partly reacted. On HfO₂ the precursor is taken up by reacting (Ru(tmm)(CO)₃ → Ru(tmm)(CO)₂* + CO), at about 10^-8 s⁻¹, or at about 10^-5 s⁻¹ if the product of another path (O–H* + Ru(tmm)(CO)₃ → O–Ru(CO)₃(tmm·H)*), which can fall back, is used up at once. Its calculated uptake is at least tenfold faster on Ru(0001) by all 3 methods."}}}